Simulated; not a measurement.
{"formula": "PtSO4", "space_group": "P4_2/m", "property": "orbital make-up of the electronic states", "method": {"name": "r²SCAN, with Löwdin's projections of the states", "program": "our DFT code", "known_error": "In our tests on 61 crystals, our DFT code and VASP agreed within 0.05 eV on a centre and 1 point on a share nine times in ten, but another choice of orbitals often changes a share by 10 to 60% of itself, and typically moves a centre by 0.1 eV, or by 0.3 for an early metal's d and 0.7 for a metal's p."}, "notes": ["Our DFT code projects the states on free atoms' orbitals, made orthogonal by Löwdin's method, and our own script averages over energy, so counts and shares are approximate.", "A shell's centre is the mean energy of the middle 80% of its filled states, over all its element's atoms, and its marks are the means around their 10% and 90% points. Its count includes its share of the bonds, so a formally empty shell has one too.", "What a shell has below the lowest energy that is counted, as in the 2s bands of N, O and F, is left out, so its count can be short.", "Energies are from the valence-band top, and states are counted down to −12 eV. A shell may have gaps between its marks, so its centre is a mean and needn't be a level. Weight in a distant band can pull a mark far out, and the centre too.", "The shares of the highest filled and the lowest empty state are means over any states that are degenerate with them. Those within 0.3 eV can differ, since a flatter band nearby can outweigh that state.", "The rest of the states lies in shells that aren't named, such as most elements' outer s, or in no orbital, as between the atoms. Most metals' empty p shells aren't projected on, so their neighbours' counts and shares take in part of that weight.", "These states are calculated without spin–orbit coupling, which would split Pt 5d.", "The remaining notes are on the crystal's structure and ground state.", "In our tests on compounds of Rh, Ir, Pd, Pt or Au with oxygen or a halogen, the gap in r²SCAN was typically 30 to 50% narrower than HSE06's, which may itself be too wide.", "With spin–orbit coupling a gap in r²SCAN is usually too narrow, so it needn't be nearer the real one than the gap without."], "structure": {"cell": {"a": 4.321, "c": 8.829}, "sites": [["Pt", "2c", 0, 0.5, 0], ["S", "2e", 0, 0, 0.25], ["O", "8k", 0.1874, 0.2173, 0.1571]], "relaxed_in": "r²SCAN", "starting_structure": "a calculated one from the Open Quantum Materials Database"}, "values": {"filled_shells": {"Pt 5d": {"electrons_per_atom": 8.4, "centre_eV": -1.41, "lower_mark_eV": -6.3, "upper_mark_eV": -0.3}, "S 3p": {"electrons_per_atom": 1.2, "centre_eV": -8.18, "lower_mark_eV": -9.3, "upper_mark_eV": -4.1}, "O 2p": {"electrons_per_atom": 4.8, "centre_eV": -5.07, "lower_mark_eV": -9.2, "upper_mark_eV": -2.1}}, "shares_within_0.3_eV_of_the_valence_band_top_percent": {"Pt 5d": 67, "O 2p": 25, "the rest": 7}, "shares_within_0.3_eV_of_the_conduction_band_bottom_percent": {"Pt 5d": 58, "O 2p": 28, "S 3p": 3, "the rest": 11}, "shares_of_the_highest_filled_state_percent": {"Pt 5d": 67, "O 2p": 25, "the rest": 8}, "shares_of_the_lowest_empty_state_percent": {"Pt 5d": 57, "O 2p": 25, "S 3p": 7, "the rest": 11}}, "ground_state": {"method": "r²SCAN", "program": "our DFT code", "energy_above_hull_meV_per_atom": 0, "magnetic_order": "none"}, "notes_on_the_results": {"notes": ["The remaining notes are on the crystal's structure and ground state.", "An estimate puts this formula's other structure higher. It rests on a stored DFT result in our DFT code's r²SCAN+rVV10, shifted by a fit to the scale of our DFT code's r²SCAN. Only the shift depends on a structure that a learned potential relaxed."]}, "run_times": {"this_property": ["Our DFT code, r²SCAN single point with density of states (12 atoms, 108 k-points, 1,183-point k-mesh for the density of states): 19 s on 16 vCPUs (Intel Xeon)."]}}